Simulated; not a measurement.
{"formula": "NbH", "space_group": "Cccm", "property": "surface energy and work function", "of": {"face": "(0 0 1)", "terminations": ["Nb, with H at 1.23 Å beneath it as cut", "H, with Nb at 1.23 Å beneath it as cut"]}, "method": {"name": "r²SCAN on a slab", "program": "dft", "known_error": "In our r²SCAN tests, work functions were 0.2 eV too low on average and up to 0.7 (37 faces of 16 crystals), and five elements' mean surface energies within 21% of measurement; compounds' are untested."}, "notes": ["The surface stress is rough: in our test on one face of a metal, it went from 0.8 to 1.9 N/m with the mesh and the thickness.", "The cut breaks 47.3 Nb–Nb (3.02 to 3.44 Å) and 23.6 Nb–H (1.93 Å) bonds per nm², for the two new faces together.", "The slab's two sides differ, so its energy and stress are their means, and any pair of numbers is in the order of the terminations.", "The slab is bare and stoichiometric. A learned potential (PET-OMat) chose its cut and starting positions, from which r²SCAN relaxed it, with its middle held. A reconstruction may have been missed, and no other thickness was tried."], "caution": "Some of these results are doubtful; see the notes after them.", "values": {"mean_surface_energy_J_per_m2": 2.37, "work_function_eV": [4.58, 4.17], "mean_tensile_surface_stress_averaged_over_directions_N_per_m": 3.9, "outer_atoms_move_out_from_slab_middle_A": [{"Nb": -0.05}, {"H": -0.29}]}, "structure": {"cell": {"a": 3.506, "b": 4.828, "c": 4.906}, "sites": [["Nb", "4e", 0.25, 0.25, 0], ["H", "4a", 0, 0, 0.25]], "relaxed_in": "r²SCAN", "starting_structure": "a calculated one from the Materials Cloud three-dimensional crystals database, as copied in the data set Massive Atomic Diversity", "slab": {"atoms": 12, "thickness_A": 14.7, "surface_cell": {"a": 2.98, "b": 2.98, "gamma": 108.0}}}, "ground_state": {"method": "r²SCAN", "program": "dft", "energy_above_hull_meV_per_atom": 0, "magnetic_order": "none"}, "notes_on_the_results": {"notes": ["Relaxing forms new Nb–H bonds of 2.16 Å in place of severed ones.", "It moves H atoms by up to 1.1 Å, so the values are of a face that has rearranged, and may no longer end as it was cut."]}, "run_times": {"this_property": ["The learned potential PET-OMat, first guess at the structure, which DFT may not use (4 atoms): 7 s on 4 vCPUs (Intel Xeon).", "The learned potential PET-OMat, screening and relaxations of candidate slabs, 3 runs (at most 112 atoms): from 27 s (1 face) to 2.4 min (12 faces) on 16 vCPUs, summing to 4.2 min.", "r²SCAN relaxation in a fixed cell, 5 runs (cell with vacuum): from 17 s (12 atoms, 169 k-points, 5 steps) to 59 s (48 atoms, 52 k-points, 7 steps) on 16 vCPUs (AMD EPYC), summing to 3.0 min.", "r²SCAN single point, 6 runs: from 16 s (8 atoms, 2,622 k-points) to 51 s (48 atoms, 114 k-points, cell with vacuum) on 16 vCPUs (AMD EPYC), summing to 3.1 min.", "r²SCAN single point, 3 runs (4 atoms): from 20 s (5,054 k-points) to 53 s (5,130 k-points) on 4 vCPUs (AMD EPYC), summing to 1.8 min.", "Together these used 2.9 vCPU-hours.", "These runs were for 5 cuts of its faces together."]}}